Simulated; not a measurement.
{"formula": "LiZnBO3", "space_group": "P-1", "property": "phonon spectrum", "method": {"name": "harmonic phonons by finite displacements in r²SCAN", "program": "Our DFT code for the forces and phonopy 4.13 for the interpolation, with our own scripts for the force constants and sums", "known_error": "In our tests of r²SCAN, 11 of 136 crystals with a measured structure had an imaginary mode, and in 7 crystals whose lowest mode was at 20i to 73i cm⁻¹, VASP's lay within 9 cm⁻¹ of it."}, "notes": ["The LO–TO splitting is from Born charges and ε∞ found by perturbation theory in our DFT code with r²SCAN.", "The optical frequencies at Γ are without the shift of the longitudinal modes.", "The zone's boundary is listed only where a wave doubles the cell.", "A negative frequency is an imaginary one.", "Wavevectors q are in the reciprocal axes of the conventional cell.", "The remaining notes are on the crystal's structure and ground state.", "The gap in r²SCAN is typically 20 to 30% too narrow, by our tests."], "caution": "Some of these results are doubtful; see the notes after them.", "structure": {"cell": {"a": 5.06, "b": 6.006, "c": 7.989, "alpha": 103.46, "beta": 89.96, "gamma": 90.47}, "sites": [["Li", "2i", 0.1733, 0.2723, 0.1029], ["Li", "2i", 0.1774, 0.9693, 0.7738], ["Zn", "2i", 0.322, 0.1551, 0.4204], ["Zn", "2i", 0.3426, 0.4618, 0.7829], ["B", "2i", 0.1737, 0.6641, 0.4133], ["B", "2i", 0.3341, 0.8368, 0.0759], ["O", "2i", 0.0983, 0.3253, 0.5988], ["O", "2i", 0.2007, 0.9965, 0.1973], ["O", "2i", 0.2004, 0.7343, 0.9273], ["O", "2i", 0.3, 0.8345, 0.5346], ["O", "2i", 0.3064, 0.4901, 0.3045], ["O", "2i", 0.4034, 0.2128, 0.9025]], "relaxed_in": "r²SCAN", "starting_structure": "a calculated one from the Materials Cloud three-dimensional crystals database, as copied in the data set Massive Atomic Diversity"}, "values": {"has_imaginary_modes": null, "highest_frequency_cm-1": 1398, "optical_frequencies_at_gamma_cm-1": [-6, 58, 91, 99, 112, 120, 146, 159, 162, 166, 176, 182, 199, 200, 204, 225, 225, 234, 243, 254, 265, 268, 284, 296, 312, 327, 336, 392, 399, 405, 409, 416, 422, 428, 438, 439, 448, 462, 471, 478, 485, 493, 498, 510, 538, 613, 615, 630, 640, 671, 678, 685, 693, 696, 710, 728, 758, 936, 948, 949, 954, 1215, 1220, 1243, 1255, 1260, 1281, 1295, 1332], "highest_longitudinal_frequency_at_gamma_cm-1": 1397, "frequencies_at_zone_boundary_cm-1": {"q = (1/2, 0, 0)": [18, 52, 91, 101, 102, 107, 124, 125, 141, 156, 158, 163, 176, 189, 192, 210, 212, 212, 219, 227, 234, 235, 239, 255, 265, 280, 292, 296, 326, 327, 380, 389, 400, 410, 412, 412, 418, 443, 456, 460, 471, 477, 478, 483, 497, 514, 523, 541, 615, 620, 621, 628, 674, 682, 689, 694, 698, 705, 730, 757, 946, 949, 953, 954, 1223, 1251, 1264, 1272, 1293, 1295, 1347, 1350], "q = (1/2, 0, 1/2)": [22, 51, 92, 99, 116, 117, 125, 127, 138, 149, 162, 166, 185, 190, 198, 210, 213, 220, 225, 226, 231, 231, 240, 250, 257, 270, 294, 320, 323, 326, 374, 385, 397, 400, 403, 411, 426, 433, 460, 464, 466, 484, 485, 490, 500, 505, 523, 540, 616, 617, 622, 629, 670, 676, 690, 698, 700, 709, 732, 758, 945, 950, 951, 956, 1223, 1252, 1254, 1274, 1286, 1308, 1326, 1362], "q = (0, 0, 1/2)": [24, 57, 62, 67, 77, 99, 121, 123, 135, 144, 153, 166, 168, 177, 183, 197, 204, 213, 221, 229, 231, 236, 248, 258, 260, 284, 286, 299, 328, 331, 393, 399, 401, 410, 411, 421, 428, 433, 444, 466, 476, 479, 481, 490, 510, 518, 525, 541, 613, 619, 632, 637, 676, 678, 685, 688, 706, 716, 731, 758, 940, 941, 951, 954, 1216, 1229, 1243, 1270, 1276, 1280, 1317, 1372], "q = (0, 1/2, 1/2)": [47, 66, 74, 83, 86, 95, 112, 115, 141, 154, 154, 161, 171, 178, 184, 191, 192, 213, 219, 231, 235, 238, 257, 258, 280, 291, 301, 304, 327, 342, 388, 403, 413, 418, 419, 429, 433, 435, 442, 464, 466, 473, 474, 487, 495, 495, 513, 541, 610, 618, 630, 643, 673, 677, 682, 698, 698, 720, 749, 762, 941, 943, 948, 958, 1217, 1221, 1253, 1258, 1258, 1261, 1288, 1375], "q = (1/2, 1/2, 1/2)": [47, 64, 96, 102, 114, 114, 123, 130, 139, 157, 163, 164, 178, 185, 191, 203, 203, 208, 212, 222, 227, 245, 253, 254, 279, 289, 297, 304, 317, 325, 373, 394, 405, 411, 413, 416, 427, 438, 452, 458, 476, 476, 481, 486, 494, 498, 519, 558, 610, 619, 625, 629, 676, 679, 685, 687, 697, 708, 738, 759, 947, 947, 954, 955, 1221, 1251, 1256, 1264, 1296, 1296, 1334, 1335], "q = (1/2, 1/2, 0)": [48, 62, 97, 102, 116, 117, 131, 132, 142, 146, 166, 169, 182, 186, 190, 198, 207, 215, 215, 225, 232, 236, 243, 248, 281, 285, 304, 307, 317, 331, 380, 389, 399, 401, 404, 421, 424, 433, 451, 468, 471, 481, 482, 493, 496, 498, 520, 550, 616, 620, 623, 628, 674, 677, 683, 689, 702, 714, 735, 758, 946, 950, 951, 955, 1222, 1248, 1256, 1271, 1272, 1308, 1319, 1360], "q = (0, 1/2, 0)": [53, 69, 90, 92, 95, 98, 126, 133, 146, 157, 160, 164, 177, 181, 187, 190, 206, 209, 219, 221, 232, 243, 245, 257, 262, 268, 292, 293, 331, 337, 392, 405, 407, 413, 415, 424, 426, 438, 443, 463, 470, 475, 481, 497, 507, 508, 522, 540, 610, 617, 629, 640, 670, 681, 686, 696, 703, 708, 741, 760, 940, 947, 951, 951, 1218, 1227, 1248, 1250, 1261, 1275, 1341, 1342]}, "dispersion_cm-1": {"(ζ, 0, 0)": {"ζ = 0": [-4, 0, 0, 0, 58, 91, 99, 112, 120, 146, 160, 162, 167, 178, 182, 199, 200, 204, 225, 225, 234, 243, 255, 265, 271, 284, 296, 313, 327, 336, 392, 400, 405, 416, 418, 428, 435, 439, 445, 450, 462, 471, 479, 485, 494, 498, 538, 562, 613, 615, 632, 640, 678, 682, 685, 693, 696, 710, 728, 758, 936, 948, 949, 954, 1215, 1243, 1245, 1260, 1280, 1295, 1325, 1379], "ζ = 1/12*": [-5, 18, 23, 46, 58, 94, 99, 113, 123, 145, 159, 163, 168, 175, 185, 198, 200, 206, 221, 228, 233, 244, 253, 264, 270, 284, 296, 312, 327, 335, 391, 400, 405, 415, 418, 426, 435, 437, 446, 450, 463, 471, 479, 485, 494, 500, 537, 561, 613, 616, 631, 639, 677, 681, 685, 692, 697, 710, 728, 758, 937, 948, 949, 954, 1216, 1243, 1246, 1261, 1283, 1294, 1324, 1378], "ζ = 1/4*": [9, 52, 56, 69, 96, 104, 120, 127, 136, 144, 149, 171, 173, 178, 188, 194, 200, 212, 221, 225, 231, 239, 247, 259, 265, 287, 292, 303, 327, 331, 387, 398, 403, 412, 419, 421, 424, 440, 448, 456, 467, 475, 477, 484, 492, 511, 531, 551, 615, 619, 627, 632, 675, 682, 687, 692, 699, 707, 729, 758, 940, 949, 951, 955, 1219, 1246, 1252, 1269, 1290, 1304, 1318, 1372], "ζ = 1/2": [18, 52, 91, 101, 102, 107, 124, 125, 141, 156, 158, 163, 176, 189, 192, 210, 212, 212, 219, 227, 234, 235, 239, 255, 265, 280, 292, 296, 326, 327, 380, 389, 400, 410, 412, 412, 418, 443, 456, 460, 471, 477, 478, 483, 497, 514, 523, 541, 615, 620, 621, 628, 674, 682, 689, 694, 698, 705, 730, 757, 946, 949, 953, 954, 1223, 1251, 1264, 1272, 1293, 1295, 1347, 1350]}, "(0, ζ, 0)": {"ζ = 0": [0, 0, 0, 58, 66, 91, 99, 120, 144, 146, 159, 162, 167, 177, 182, 200, 204, 215, 225, 226, 234, 244, 254, 265, 270, 284, 296, 313, 331, 336, 392, 402, 405, 412, 416, 424, 428, 439, 443, 462, 471, 472, 481, 491, 498, 508, 531, 538, 613, 615, 631, 640, 674, 685, 688, 693, 700, 710, 734, 758, 937, 948, 949, 954, 1215, 1223, 1243, 1260, 1281, 1295, 1331, 1343], "ζ = 1/4*": [39, 50, 65, 68, 94, 103, 115, 122, 138, 147, 157, 159, 166, 177, 187, 200, 200, 217, 220, 229, 232, 239, 253, 261, 271, 280, 292, 298, 331, 337, 394, 401, 408, 412, 415, 424, 426, 436, 447, 463, 468, 471, 487, 494, 499, 509, 527, 539, 611, 616, 630, 640, 672, 682, 688, 693, 702, 709, 737, 759, 938, 947, 950, 952, 1217, 1224, 1248, 1255, 1263, 1291, 1336, 1343], "ζ = 1/2": [53, 69, 90, 92, 95, 98, 126, 133, 146, 157, 160, 164, 177, 181, 187, 190, 206, 209, 219, 221, 232, 243, 245, 257, 262, 268, 292, 293, 331, 337, 392, 405, 407, 413, 415, 424, 426, 438, 443, 463, 470, 475, 481, 497, 507, 508, 522, 540, 610, 617, 629, 640, 670, 681, 686, 696, 703, 708, 741, 760, 940, 947, 951, 951, 1218, 1227, 1248, 1250, 1261, 1275, 1341, 1342]}, "(0, 0, ζ)": {"ζ = 0": [0, 0, 0, 32, 58, 91, 99, 120, 122, 146, 160, 162, 171, 177, 182, 200, 202, 204, 225, 226, 234, 247, 254, 265, 270, 284, 296, 313, 332, 336, 392, 400, 405, 410, 416, 424, 428, 439, 441, 462, 470, 471, 479, 491, 498, 510, 533, 538, 613, 617, 631, 640, 676, 679, 685, 693, 710, 711, 729, 758, 936, 948, 949, 954, 1215, 1227, 1243, 1260, 1280, 1295, 1312, 1372], "ζ = 1/4*": [24, 38, 42, 58, 77, 91, 111, 117, 123, 137, 158, 168, 174, 178, 184, 194, 201, 214, 223, 227, 233, 242, 246, 264, 269, 281, 291, 307, 330, 333, 392, 400, 403, 409, 414, 422, 428, 434, 446, 464, 468, 478, 481, 491, 506, 511, 530, 540, 613, 618, 632, 638, 676, 678, 685, 690, 707, 714, 730, 758, 938, 945, 950, 954, 1215, 1228, 1243, 1264, 1277, 1289, 1315, 1372], "ζ = 1/2": [24, 57, 62, 67, 77, 99, 121, 123, 135, 144, 153, 166, 168, 177, 183, 197, 204, 213, 221, 229, 231, 236, 248, 258, 260, 284, 286, 299, 328, 331, 393, 399, 401, 410, 411, 421, 428, 433, 444, 466, 476, 479, 481, 490, 510, 518, 525, 541, 613, 619, 632, 637, 676, 678, 685, 688, 706, 716, 731, 758, 940, 941, 951, 954, 1216, 1229, 1243, 1270, 1276, 1280, 1317, 1372]}}, "density_of_states": {"bin_width_cm-1": 100, "percent_of_modes": [6, 16, 16, 7, 18, 4, 12, 5, 0, 6, 0, 0, 8, 3], "percent_imaginary": "<0.1"}, "mean_frequency_cm-1": null, "zero_point_energy_meV_per_atom": null, "vibrational_entropy_J_per_K_mol_atoms": null, "isochoric_heat_capacity_J_per_K_mol_atoms": null}, "ground_state": {"method": "r²SCAN", "program": "our DFT code", "energy_above_hull_meV_per_atom": 0, "magnetic_order": "none"}, "notes_on_the_results": {"notes": ["The force constants are from frozen waves at 8 distinct wavevectors, on a superlattice that is at least 10 Å across. One more wave was calculated, where the interpolation was imaginary.", "It isn't settled whether any mode is imaginary. The lowest calculated mode is 6i cm⁻¹ at Γ. That mode's stiffness is within the calculation's noise of zero. It has 79% of its kinetic energy on Zn and 17% on O, and moves the atoms mostly along b. Zn moves furthest.", "The sums over the modes don't count as values, since they need every mode to be real, which is in doubt. With every imaginary mode taken as a real one of the same size, the sums over the zone give a mean frequency of 501 cm⁻¹, a zero-point energy of 93.1 meV per atom, and at 298 K an entropy of 16.2 and a heat capacity of 16.2 J/(K·mol of atoms). The lowest gap in the spectrum runs from 342 to 373 cm⁻¹.", "The dispersion's lines are in the reciprocal axes of the conventional cell, and run from Γ up to the wave that doubles the primitive cell. A point with * is interpolated, which is least sure for the lowest branches, and can make a real mode imaginary. At ζ = 0 the longitudinal modes have their shift for that direction. Here the interpolation may well make the lowest modes too soft."]}, "run_times": {"this_property": ["Our DFT code, r²SCAN single point, 371 runs: from 6 s (24 atoms, 64 k-points) to 2.0 min (192 atoms, 12 k-points) on 16 vCPUs, summing to 2.2 h.", "Our DFT code, r²SCAN DFPT permittivity and Born charges with their ground state (24 atoms, 48 k-points, further k-points of its own for the field's response): 19 s on 16 vCPUs (AMD EPYC).", "phonopy, phonon spectrum and thermal properties from given force constants (24 atoms): 13 s on 4 vCPUs (AMD EPYC).", "phonopy, phonon density of states from given force constants (24 atoms): 6 s on 4 vCPUs (AMD EPYC).", "phonopy, phonon dispersion from given force constants (24 atoms): 2 s on 4 vCPUs (AMD EPYC).", "Together these used 36 vCPU-hours."]}}